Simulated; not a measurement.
{"formula": "MnCr2Se2S2", "space_group": "F-43m", "property": "magnetic ordering temperature, exchange couplings and magnons", "method": {"name": "r²SCAN fit to collinear orders' energies, with a classical Monte Carlo", "program": "The DFT code and UppASD 6.0.2", "known_error": "On insulators in our tests, it came within a quarter of the measured ordering temperature for 8 of 17, and was mostly too high."}, "notes": ["The couplings are from the energies of collinear orders, with the relaxed crystal held. 22 runs were made, in cells of up to 28 atoms. The k-meshes have 25 to 27 points.", "In a ferrimagnet the Curie–Weiss temperature describes only the susceptibility far above the transition, and says little about the transition itself.", "The magnons are from linear spin-wave theory without anisotropy.", "The Curie–Weiss temperature is much rougher than an ordering temperature, and can have the wrong sign where couplings compete.", "A coupling's neighbours are the number of such pairs that an atom of its first site has, on average.", "For Cr, Mn, Fe and Ni, r²SCAN's couplings are about 1.2 to 2.2 times too strong (judging by Alaei et al., arXiv:2504.15764). Classical spins order too low, which partly hides that in the temperature.", "An element's sites are numbered as they come in the structure.", "The remaining notes are on the crystal's structure and ground state.", "r²SCAN can choose the wrong magnetic order, or give one to a crystal that really has none."], "caution": "Some of these results are doubtful; see the notes after them.", "structure": {"cell": {"a": 10.378}, "sites": [["Mn", "4a", 0, 0, 0], ["Mn", "4c", 0.25, 0.25, 0.25], ["Cr", "16e", 0.6203, 0.6203, 0.6203], ["Se", "16e", 0.8642, 0.8642, 0.8642], ["S", "16e", 0.3864, 0.3864, 0.3864]], "relaxed_in": "r²SCAN", "starting_structure": "a calculated one from the Materials Project"}, "values": {"curie_temperature_K": 151, "mean_field_temperature_K": 268, "curie_weiss_temperature_K": 120, "model_keeps_the_order": true, "magnon_bandwidth_meV": 60, "spin_wave_stiffness_meV_Å2": 77, "exchange_stiffness_pJ_per_m": 1.3, "mean_spins_with_what_they_induce_μB": {"Mn1": 5.0, "Mn2": 5.0, "Cr": 3.0}, "chief_couplings": [{"pair": "Cr–Cr", "distance_Å": 3.53, "neighbours": 3, "spins": "parallel", "J_meV": 1.3}, {"pair": "Cr–Cr", "distance_Å": 3.81, "neighbours": 3, "spins": "parallel", "J_meV": 14.0}, {"pair": "Cr–Cr", "distance_Å": 6.36, "neighbours": 12, "spins": "parallel", "J_meV": 0.29}, {"pair": "Cr–Cr", "distance_Å": 7.34, "neighbours": 6, "spins": "parallel", "J_meV": -3.0}, {"pair": "Cr–Cr", "distance_Å": 7.34, "neighbours": 6, "spins": "parallel", "J_meV": 1.4}, {"pair": "Mn2–Cr", "distance_Å": 4.29, "neighbours": 12, "spins": "opposed", "J_meV": 1.1}, {"pair": "Mn2–Cr", "distance_Å": 6.81, "neighbours": 12, "spins": "opposed", "J_meV": -1.9}, {"pair": "Mn1–Cr", "distance_Å": 4.32, "neighbours": 12, "spins": "parallel", "J_meV": 7.8}, {"pair": "Mn1–Cr", "distance_Å": 6.68, "neighbours": 12, "spins": "parallel", "J_meV": -0.7}, {"pair": "Mn1–Mn2", "distance_Å": 4.49, "neighbours": 4, "spins": "opposed", "J_meV": -4.4}, {"pair": "Mn2–Mn2", "distance_Å": 7.34, "neighbours": 12, "spins": "parallel", "J_meV": -0.6}]}, "measured": ["Measured on MnCr2S2Se2 (spinel, Fd-3m): Curie temperature 56 K.", "Measured on MnCr2S2Se2 (spinel, Fd-3m): Curie-Weiss temperature 50 K (inverse susceptibility extrapolation)."], "ground_state": {"method": "r²SCAN", "program": "dft", "energy_above_hull_meV_per_atom": 11, "magnetic_order": "ferrimagnetic"}, "notes_on_the_results": {"notes": ["They are fitted to E = −Σ J e·e over pairs of unit vectors, so a positive J favours parallel spins. There are 14 couplings, out to 7.3 Å, which take in those of longer bonds. Of the couplings, 3 are too small to tell from none, and taken as none. The fit misses the energies by 0.49 meV per spin, where those energies span 41 meV per spin. So large a misfit could hide weak couplings that matter, so the results are rough.", "All of one atom's couplings add up to: Mn1 +103, Mn2 +19.9, Cr +63.5 meV. In such a sum each counts as positive where it favours this order. In the model, parallel spins lie 8.9 meV per spin above this order, with the structure held.", "In the model this order is stable against every small turn, so no spiral, canting or other order lies lower.", "With the same couplings, quantum spins that all had one S would have mean-field and Curie–Weiss temperatures (S + 1)/S times as large as these classical ones. But the model's moments differ in size, and if the real spins do too, no such factor holds.", "The remaining notes are on the crystal's structure and ground state.", "Without a U, the gap in r²SCAN of a compound with moments on an open d shell can be several times too narrow."]}, "run_times": {"this_property": ["r²SCAN single point, 15 runs (spin-polarised): from 12 s (14 atoms, 3×3×3 k-mesh) to 51 s (28 atoms, 3×3×3 k-mesh) on 4 vCPUs (AMD EPYC), summing to 8.3 min.", "r²SCAN single point, 7 runs (28 atoms, 3×3×3 k-mesh, spin-polarised): 17 to 32 s each on 16 vCPUs (AMD EPYC), summing to 2.8 min.", "UppASD, classical Heisenberg Monte Carlo temperature scan with the model's ground state and spin waves (6 spins and 118 couplings per cell, supercells of some thousands of spins): 44 s on 16 vCPUs (Intel Xeon).", "Together these used 90 vCPU-minutes."]}}